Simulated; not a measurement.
{"formula": "MgGeTe2", "space_group": "R-3m", "property": "point defect", "of": {"defect": "N on Te's site"}, "method": {"name": "r²SCAN+rVV10 supercell at one k-point, searched from several starting structures in PBEsol, corrected for its size, and set against HSE06's band edges", "program": "VASP 6.6.1, with our DFT code for the band edges and the permittivity, and pydefect 0.10.1 for the correction", "known_error": "Twenty-four acceptors' levels were 0.26 eV from measured ones on average, and mostly too deep; formation energies were 0.5 eV off for Schottky and Frenkel pairs, nearly all in halides, and a like calculation of neutral oxygen vacancies was 0.8 eV off."}, "notes": ["Only the nearest neighbours are listed, so longer bonds may be left out."], "caution": "Some of these results are doubtful; see the notes after them.", "values": {"host_band_gap_eV": 0.63, "stable_charges": [0, -1], "transition_levels": [{"charges": "0/-1", "above_valence_band_eV": 0.0, "below_conduction_band_eV": 0.63, "kind": "shallow acceptor"}], "formation_energy_with_fermi_level_at_valence_band_top_eV": {"0": 2.24, "-1": 2.24}, "formation_energy_with_fermi_level_in_mid_gap_eV": 1.93, "growth_for_these_energies": {"favours_the_defect": "most", "chemical_potentials_from_elements_at_0_K_eV": {"N": -1.03, "Te": -0.14}, "in_equilibrium_with": ["the phases into which the crystal would decompose, in its place", "elemental Ge", "N₂ gas at 1000 K and 1 bar", "solid GeTe from Alexandria"]}}, "structure": {"cell": {"a": 4.226, "c": 20.531}, "sites": [["Mg", "3a", 0, 0, 0], ["Ge", "3b", 0, 0, 0.5], ["Te", "6c", 0, 0, 0.2508]], "relaxed_in": "r²SCAN+rVV10", "starting_structure": "a calculated one from the Alexandria database"}, "ground_state": {"method": "r²SCAN+rVV10", "program": "our DFT code", "energy_above_hull_meV_per_atom": 80, "magnetic_order": "none"}, "notes_on_the_results": {"notes": ["Charges from +1 to −1 were calculated, in a supercell of 48 atoms whose images lie 11.1 Å apart. There, at one mean-value k-point, away from Γ, VASP relaxed nine defect structures with PBEsol, and then, with r²SCAN+rVV10, the best at each charge that the defect held. A relaxation stops, often at its first step in the second functional, once it is predicted to gain under 4 meV more in the first or 8 meV in the second, and that gain is counted. One that runs out of steps may have up to 50 meV left. The size correction (after Kumagai and Oba) uses a static permittivity of 61 to over 200 by axis.", "Aligned by the mean electrostatic potential, HSE06's valence-band top lies 0.19 eV below r²SCAN+rVV10's, and its conduction-band bottom 0.02 eV above r²SCAN+rVV10's, whose gap is 0.42 eV with the supercell's settings. These values leave out spin–orbit coupling, which narrows the ground state's gap by 0.07 eV. Unless it is said below, a deep level stays put while those edges move, so its depth changes by that edge's shift.", "The level (0/−1) is shallow: no deeper state of its hole was found by a search that began in PBEsol, and a hydrogen-like model with a calculated band mass of 0.87 free-electron masses binds it by under 0.01 eV.", "At a charge of −1, it has 2 Ge at 1.89 Å and 1 Mg at 2.06 Å, where Te had 3 Mg at 2.97 Å and 3 Ge at 2.99 Å (of which 2 Mg are now 3.47 to 3.68 Å away and 1 Ge is now 3.49 Å away), and lies 0.7 Å off the site, and 2 Ge atoms have moved 0.6 to 0.9 Å towards the defect's site.", "These energies put the crystal 80 meV per atom above its competing phases of other formulas, so it is taken as level with them, which narrows the chemical potentials' range or fixes them.", "With the Fermi level at the valence-band top, the formation energy is 2.79 eV at a charge of +1. By these runs that charge is never stable, and in a larger cell the defect may not keep it.", "N₂ is taken as no richer than at 1000 K and 1 bar, and all else is at 0 K. No growth is in equilibrium with so unstable a crystal. Its own atoms' chemical potentials are on average 0.08 eV higher than those that are used, and one element's may be many times that, which would shift the formation energies, but not the levels.", "The remaining notes are on the crystal's structure and ground state.", "In r²SCAN+rVV10, a gap as narrow as this crystal's is often half the real one, or less."]}, "run_times": {"this_property": ["Our DFT code, r²SCAN single point, 2 runs (4 atoms): 5 s (108 k-points) and 5 s (392 k-points) on 4 vCPUs (AMD EPYC).", "Our DFT code, r²SCAN single point with band energies, 5 runs (4 atoms): from 5 s (242 k-points, bands at 19 k-points) to 9 s (242 k-points, bands at 150 k-points) on 4 vCPUs, summing to 33 s.", "Our DFT code, HSE06 single point with band energies (4 atoms, 196 k-points, bands at 7 k-points): 70 s on 16 vCPUs (Intel Xeon).", "Our DFT code, r²SCAN DFPT Γ-point phonons, permittivity and Born charges with their ground state (4 atoms, 196 k-points, 784-point k-mesh for the density and further k-points of its own for the field's response): 92 s on 4 vCPUs (Intel Xeon).", "Our DFT code, r²SCAN DFPT Γ-point phonons with their ground state (4 atoms, 500 k-points): 17 s on 16 vCPUs (Intel Xeon).", "pydefect, finite-size charge corrections, 8 runs: 2 to 3 s each on 4 vCPUs (AMD EPYC), summing to 20 s.", "Its runs, timed or not, include those on the perfect crystal, and any on an element, but not those behind its hull of competing phases."]}}